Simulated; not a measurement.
{"formula": "BeSiSb2", "space_group": "I-42d", "property": "large polarons", "method": {"name": "r²SCAN+rVV10, by Fröhlich's model and Feynman's solution of it, from the band masses, the Born charges and the vibrations at Γ, with the response to a field in r²SCAN", "program": "dft", "known_error": "In our tests on six simple semiconductors and halides, the electrons' coupling lay within 20% of the value that follows from measurements in five (listed by Devreese, arXiv:cond-mat/0004497) and was half of it in CuCl (whose measured phonon we took from memory), and holes, edges of d or f bands and compounds of Pb, Bi or Po weren't tested."}, "notes": ["Spin–orbit coupling is left out. Where an edge is made of the levels of Sb, other than s levels, it can change that carrier's mass severalfold, and the other values change with the mass.", "Masses are in electron masses, at the polar phonons' energy from each band edge, and α is the Fröhlich coupling. The model leaves out short-range forces, which can trap a carrier whatever its α.", "Here k is in the reciprocal vectors of the cell that is given.", "The remaining notes are on the crystal's structure and ground state.", "Without spin–orbit coupling, a narrow gap in r²SCAN+rVV10 of a compound of Sb, Te, Hg or Tl can be too wide as well as too narrow.", "With spin–orbit coupling a gap in r²SCAN+rVV10 is usually too narrow, so it needn't be nearer the real one than the gap without."], "caution": "Some of these results are doubtful; see the notes after them.", "structure": {"cell": {"a": 5.795, "c": 11.588}, "sites": [["Be", "4a", 0, 0, 0], ["Si", "4b", 0, 0, 0.5], ["Sb", "8d", 0.2283, 0.25, 0.125]], "relaxed_in": "r²SCAN+rVV10", "starting_structure": "a calculated one from the Alexandria database"}, "values": {"electron_frohlich_coupling": 0.027, "electron_polaron_binding_meV": 0.78, "electron_polaron_mass_m_e": 0.36, "hole_frohlich_coupling": 0.026, "hole_polaron_binding_meV": 0.76, "hole_polaron_mass_m_e": 0.28, "mean_longitudinal_polar_phonon_meV": 29}, "ground_state": {"method": "r²SCAN+rVV10", "program": "dft", "energy_above_hull_meV_per_atom": 39, "magnetic_order": "none"}, "notes_on_the_results": {"notes": ["ε∞ is 12.12 and ε₀ is 12.4, and 1/ε∞ − 1/ε₀, as a mean over directions, is 0.00205. The longitudinal polar modes that screen most lie between 14 and 62 meV. One mean stands for them only roughly.", "Electrons, at a point near k = (0, 0, 0.89): the conductivity mass is 0.35, and α uses ⟨√m⟩² = 0.32. Summed over the polar modes, α is 0.03, and with a mean phonon of 29 meV the length √(ħ/2mω) is 20.2 Å. The polaron is bound by 0.78 meV, and its mass is 0.36.", "Holes, at Γ: the conductivity mass is 0.28, and α uses ⟨√m⟩² = 0.31, over 3 bands. Summed over the polar modes, α is 0.03, and with a mean phonon of 29 meV the length √(ħ/2mω) is 20.5 Å. The polaron is bound by 0.76 meV, and its mass is 0.28. By direction and band, the masses run from about 0.087 to 2.1 or more, so one mass stands for them only roughly.", "Each band within 0.12 eV of an edge is calculated out to 0.4 Å⁻¹ from it, and interpolated smoothly between the calculated directions. The conductivity mass is from the carriers' mean squared speed in those bands, by Boltzmann's weights. Their kT is set to two fifths of the phonons' energy, so that a parabolic band's current would be carried at that energy.", "For the coupling and the range of masses, a band is taken as a parabola in each direction, which understates α and the polaron's mass where it flattens further out. Where it doesn't reach the phonons' energy, the parabola is fitted where it comes nearest to that, and is rough. In the coupling, a split-off band counts by its Boltzmann factor at 300 K, or is left out if it's over 0.04 eV away and flat in some direction. A polaron's mass is the conductivity mass times the factor that Feynman's whole solution gives for the ellipsoid that best fits its band.", "With so narrow a calculated gap, ε∞ and a light band's mass can be far off, and the polarons' values with them."]}, "run_times": {"this_property": ["r²SCAN+rVV10 finite-difference Γ-point phonons with their ground state (8 atoms, 147 k-points): 47 s on 16 vCPUs (AMD EPYC).", "r²SCAN DFPT permittivity and Born charges with their ground state (8 atoms, 147 k-points, 8×8×8 k-mesh for the density and further k-points of its own for the field's response): 83 s on 16 vCPUs (AMD EPYC).", "r²SCAN+rVV10 single point with band energies, 3 runs (8 atoms, 147 k-points): from 13 s (bands at 1 k-point) to 18 s (bands at 50 k-points) on 4 vCPUs (AMD EPYC), summing to 48 s.", "Together these used 38 vCPU-minutes."]}}